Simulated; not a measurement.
{"formula": "V2GeC", "space_group": "P6_3/mmc", "property": "the optical frequencies, with the atoms that move in each", "method": {"name": "lattice dynamics at Γ, starting from the crystal as relaxed in HSE06+D3", "program": "our DFT code", "run_in": "HSE06+D3", "as_run": ["Our DFT code calculated the vibrations at Γ from displacements in HSE06+D3, for the relaxed crystal. No second code here has checked a metal's vibrations in a hybrid."], "in_general": "The harmonic frequencies at the zone centre of the primitive cell are calculated in the ground state's own method and magnetic order, for a metal or an insulator. They leave out the longitudinal shift, anharmonicity and the rest of the zone, so they can't show that a crystal is stable. Against 15 or more crystals' measurements, r²SCAN's and HSE06's highest frequency was typically 2 or 3% off, more if soft. Our DFT code gives the force constants, or VASP the forces on displaced atoms, from which our own scripts take them. The scripts impose the crystal's symmetry and the acoustic sum rule, and find the modes."}, "notes": ["Our DFT code calculated the vibrations at Γ from displacements in HSE06+D3, for the relaxed crystal. No second code here has checked a metal's vibrations in a hybrid."], "values": {"lowest_optical_vibration_at_Γ_in_cm⁻¹": 137, "highest_vibration_at_Γ_without_the_longitudinal_shift_in_cm⁻¹": 711}, "structure": {"cell": {"a": 2.947, "c": 11.706}, "sites": [["V", "4f", "1/3", "2/3", 0.59], ["Ge", "2c", "1/3", "2/3", 0.25], ["C", "2a", 0, 0, 0]], "relaxed_in": "HSE06+D3", "starting_structure": "a calculated one from the Materials Project"}, "notes_on_the_results": {"notes": ["Optical vibrations at Γ in cm⁻¹, each with the element that has the largest share of its kinetic energy: 137 (×2, 94% Ge), 147 (×2, 90% V), 191 (91% V), 192 (×2, 61% Ge), 219 (87% Ge), 285 (×2, 100% V), 296 (×2, 94% V), 323 (61% Ge), 352 (100% V), 367 (87% V), 706 (×2, 90% C), 708 (×2, 90% C), 708 (91% C), 711 (90% C).", "Each element's frequency in cm⁻¹, if one of its atoms moved in every primitive cell, all in step, with the other atoms held, as a root mean square over sites and directions: V 288, Ge 189 and C 675. That leaves out the forces between an atom and its own copies, the nearest 2.9 Å away, so an atom that moved alone could be far faster. The root mean square of all the frequencies at Γ, with the three acoustic ones as zero, is 405 cm⁻¹."]}, "run_times": {"this_calculation": ["Our DFT code, HSE06+D3 finite-difference Γ-point phonons with their ground state (8 atoms, 1,445 k-points): 18 min on 32 vCPUs (AMD EPYC).", "Our DFT code, r²SCAN+rVV10 single point with band energies (8 atoms, 676 k-points, bands at 216 k-points): 11 s on 16 vCPUs (Intel Xeon).", "Together these used 9.5 vCPU-hours."]}}